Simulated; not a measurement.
{"formula": "Na2ScPaSe4", "space_group": "P2/m", "property": "orbital make-up of the electronic states", "method": {"name": "r²SCAN, with Löwdin's projections of the states", "program": "our DFT code", "known_error": "In our tests on 61 crystals, our DFT code and VASP agreed within 0.05 eV on a centre and 1 point on a share nine times in ten, but another choice of orbitals often changes a share by 10 to 60% of itself, and typically moves a centre by 0.1 eV, or by 0.3 for an early metal's d and 0.7 for a metal's p."}, "notes": ["Our DFT code projects the states on free atoms' orbitals, made orthogonal by Löwdin's method, and our own script averages over energy, so counts and shares are approximate.", "A shell's centre is the mean energy of the middle 80% of its filled states, over all its element's atoms, and its marks are the means around their 10% and 90% points. Its count includes its share of the bonds, so a formally empty shell has one too.", "Energies are from the Fermi level, and states are counted down to −12 eV, or −17 for Sc 3d, Pa 6d and Se 4p. A shell may have gaps between its marks, so its centre is a mean and needn't be a level. Weight in a distant band can pull a mark far out, and the centre too.", "In reality the 5f states of Pa are much changed by spin–orbit coupling and by correlation, which are left out, so their figures are only a rough guide.", "Densities of states are of both spins, and are converged to about 5%, except beside narrow peaks and in dips. Those at the Fermi level are averaged over about 0.1 eV, so beside a steep edge they take in its tail.", "The rest of the states lies in shells that aren't named, such as most elements' outer s, or in no orbital, as between the atoms. Most metals' empty p shells aren't projected on, so their neighbours' counts and shares take in part of that weight.", "The d shells of Sc and Pa are wide enough to take in part of the neighbours' states, so their weight in the filled states and at the Fermi level can be too high.", "These states are calculated without spin–orbit coupling, which would split Se 4p.", "The remaining notes are on the crystal's structure and ground state.", "Few compounds of Pa have been made, so a missing competing phase is likelier than usual.", "A partly filled 5f shell has several states in r²SCAN, and a calculation can end in one that is up to 0.1 eV per atom above the lowest, with another gap and another ranking of the magnetic orders.", "r²SCAN puts the filled 5f levels of protactinium too high and the empty ones too low, which can close a gap.", "r²SCAN can give a metal moments that are too large, or that the real one lacks, and can choose the wrong order."], "caution": "The crystal's structure or ground state is in some doubt; see the notes after the results.", "structure": {"cell": {"a": 7.022, "b": 3.991, "c": 7.383, "beta": 107.86}, "sites": [["Na", "1a", 0, 0, 0], ["Na", "1e", 0.5, 0.5, 0], ["Sc", "1f", 0, 0.5, 0.5], ["Pa", "1g", 0.5, 0, 0.5], ["Se", "2m", 0.2305, 0, 0.7243], ["Se", "2n", 0.2409, 0.5, 0.2633]], "relaxed_in": "r²SCAN", "starting_structure": "a calculated one from the Alexandria database"}, "values": {"filled_shells": {"Sc 3d": {"electrons_per_atom": 1.7, "centre_eV": null, "lower_mark_eV": null, "upper_mark_eV": -0.2}, "Pa 6d": {"electrons_per_atom": 2.6, "centre_eV": null, "lower_mark_eV": null, "upper_mark_eV": -1.0}, "Pa 5f": {"electrons_per_atom": 1.8, "centre_eV": -1.21, "lower_mark_eV": -3.7, "upper_mark_eV": -0.1}, "Se 4p": {"electrons_per_atom": 4.7, "centre_eV": -3.85, "lower_mark_eV": -5.1, "upper_mark_eV": -2.8}}, "states_at_the_fermi_level_per_eV_per_atom": 0.37, "mean_states_per_eV_per_atom_in_ranges_from_the_fermi_level": {"−1.5 to 0 eV": 0.17, "−0.3 to 0 eV": 0.47, "0 to 0.3 eV": 0.33, "0 to 1.5 eV": 1.13}, "shares_at_the_fermi_level_percent": {"Pa 5f": 47, "Sc 3d": 30, "Pa 6d": 13, "Se 4p": 6, "the rest": 4}, "states_at_the_fermi_level_per_eV_per_atom_of_its_element": {"Sc 3d": 0.89, "Pa 6d": 0.37, "Pa 5f": 1.37, "Se 4p": 0.042}}, "ground_state": {"method": "r²SCAN", "program": "our DFT code", "energy_above_hull_meV_per_atom": 31, "magnetic_order": "antiferromagnetic"}, "notes_on_the_results": {"notes": ["Part of Sc 3d lies far down, among the s bands, which pull its lower mark down to −8.4 eV, and can pull its centre too, which comes out at −3.39 eV, so neither is given as a value.", "Part of Pa 6d lies far down, among the s bands, which pull its lower mark down to −13.5 eV, and can pull its centre too, which comes out at −4.95 eV, so neither is given as a value.", "Within 1.5 eV of the Fermi level the density of states, per eV and atom and averaged over about 0.1 eV, is highest (2.07) at the upper end of that range. Unaveraged, it is under 0.002, as in a gap or a very light band, from about −2.27 to −0.47 eV.", "The remaining notes are on the crystal's structure and ground state.", "The ground state's moments on protactinium are the spins alone, without the orbital moments that spin–orbit coupling brings. The real moments on protactinium, and their order, may be quite different, or they may vanish.", "Spin–orbit coupling takes the ground state's density of states at the Fermi level from 0.37 to 0.44 per eV per atom."]}, "run_times": {"this_property": ["Our DFT code, r²SCAN single point with density of states (16 atoms, 135 k-points, 850-point k-mesh for the density of states, spin-polarised): 3.3 min on 16 vCPUs (Intel Xeon)."]}}